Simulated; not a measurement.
{"material": "amorphous SiO₂/largely crystalline HfO₂ with an oxide layer of 75% Eu and 25% Ga", "family": "dipole layers between amorphous silica and largely crystalline hafnia", "design": {"dopant": "Ga", "codopant": "Eu", "share": 75}, "added_cations_1e14_per_cm2": {"Eu": 5.44, "Ga": 1.81}, "method": "Learned potentials made this structure. NEP89 quenched the two films, and PET-MAD relaxed them, and then, with every mass set to 25 u, melted the middle of the stack at 5000 K, held it at 3200 K for 4.5 ps, cooled it to 1400 K in 9 ps and then to 100 K, and relaxed it. r²SCAN in VASP at 420 eV (PAW, Γ point, dipole correction) then relaxed it for up to 12 steps, towards 0.12 eV/Å. Atoms tagged 0 stayed where the potentials put them, and those tagged 2 moved as one body. A threshold shift is the vacuum step of a blank, which is the same stack with a layer of HfO₂, less this stack's. The learned potential is poor for open 4f shells, so it melted Y in place of Eu, and only the DFT relaxation tells the two apart. There Eu is trivalent, with its 4f electrons held in the core, so their levels are left out of the gap. Our DFT code has no PAW file of Eu, Gd or Yb with 4f in the core, so VASP calculated these cells. The undoped ones are our DFT code's.", "check_against_measurements": "This method missed its check: for six elements, differences between mean shifts were 0.32 V off, where 0.25 was allowed and predicting no change gives 0.44. That supports a large change's direction, and not its size. The other quantities are unchecked. No measured shift was compared for Eu. No measured shift was compared for Ga.", "limits": "There is no silicon channel, gate metal or fixed charge, and the layer was put at the interface by hand. The potentials have no explicit long-range electrostatics. PET-MAD's energies favour large dipoles more than r²SCAN's do, so it probably exaggerates differences between layers. The slab's free faces can set its gap. The melt's height is fixed by an assumed volume for each oxide, which the added thickness mostly repeats.", "note": "This is one small glass. Its step scatters from glass to glass by 0.6 to 1.2 V, depending on the layer, so only the mean of many is a prediction. A state's shares are of its weight inside VASP's PAW spheres, and another division would give other shares.", "zero_of_the_shifts": "The blank only adds HfO₂ to HfO₂, which should shift nothing, yet its vacuum step lies 0.26 ± 0.05 V from that of the stack with no layer, for an unknown cause. So the zero of these shifts is unsure by about that much, and those from the blank were mostly more negative than the measured ones.", "threshold_shift_of_all_cells_V": {"mean": -0.338, "standard_error": 0.074, "cells": 128, "mean_from_the_stack_with_no_layer": -0.073}, "r2SCAN": {"vacuum_step_hafnia_less_silica_eV": -0.15, "slab_gap_eV": 3.157, "highest_filled_state_shares": {"O": 0.87, "Si": 0.0, "Hf": 0.04, "Eu": 0.08, "Ga": 0.02}, "lowest_empty_state_shares": {"O": 0.61, "Si": 0.38, "Hf": 0.0, "Eu": 0.02, "Ga": 0.0}, "threshold_shift_V": -1.079, "largest_force_left_eV_per_angstrom": 0.111, "dopants": {"Eu": {"effective_coordination_number": 5.17, "oxygen_bond_angstrom": 2.294, "share_of_its_oxygens_on_Si": 0.27, "share_of_its_oxygens_on_Hf": 0.68}, "Ga": {"effective_coordination_number": 3.95, "oxygen_bond_angstrom": 1.889, "share_of_its_oxygens_on_Si": 0.12, "share_of_its_oxygens_on_Hf": 0.62}}, "Si_O_Si_bridges": 43, "oxygens_on_one_Si": 9, "O_O_bonds": 0}, "structure_from_the_learned_potentials": {"cell_angstrom": [10.5, 10.5, 29.0], "elements": "O Si O O Si Si O O O O O Si O Si O Si O O Si O O O O Si Si O Si O Si O Si O O O Si Si O O Si O O O Si O Si O Si Si Si O O O Si Si O O O Si O O O O O O O Si O O O O O O O O O Hf Hf O O O O O O O O Hf O O O O O O O Hf O O O O O O Hf Hf O O O O Hf O Hf Hf O O O Hf Hf O O O O Hf O O O Hf O Hf O O O Hf Hf Hf O Hf O Hf O Hf Hf Hf Hf O O Hf O O O O O Eu O O Ga O Eu O O Ga Eu Eu O Eu O Eu", "tags": "10000011001001100010110110111100101010111001000100110000111000100000101021221112222212211222121221111221111112211112122111212222222222111122111111111111111111111111", "positions_angstrom": [[8.415, 9.474, 9.596], [5.124, 1.172, 6.199], [5.323, 3.706, 8.537], [8.865, 1.651, 5.902], [7.66, 2.62, 6.421], [10.136, 1.412, 6.872], [8.059, 2.128, 13.074], [2.342, 8.069, 12.44], [8.237, 4.099, 6.169], [4.528, 6.225, 8.543], [10.364, 8.956, 11.934], [8.641, 9.618, 8.029], [7.549, 8.554, 5.178], [5.401, 0.619, 11.127], [4.087, 0.414, 10.226], [0.167, 6.698, 8.563], [8.772, 8.165, 7.327], [3.753, 8.69, 9.004], [2.985, 10.055, 9.431], [9.89, 0.076, 7.751], [1.601, 4.973, 11.967], [5.045, 0.69, 12.691], [0.75, 8.021, 7.767], [9.692, 7.583, 11.478], [1.454, 9.359, 12.063], [2.434, 0.303, 8.063], [7.267, 8.73, 10.483], [8.084, 7.744, 11.442], [2.298, 3.779, 11.081], [3.25, 4.38, 9.913], [5.025, 7.752, 8.588], [9.002, 6.321, 5.359], [6.163, 1.814, 10.287], [10.246, 2.674, 7.901], [8.394, 3.409, 12.128], [6.013, 2.256, 8.734], [9.909, 3.784, 12.569], [3.163, 4.462, 7.14], [10.121, 2.92, 9.511], [2.957, 2.687, 11.99], [6.437, 9.865, 11.222], [3.552, 1.296, 5.819], [1.809, 5.321, 6.838], [0.341, 6.676, 18.092], [9.44, 5.14, 6.387], [1.423, 5.681, 8.391], [2.34, 0.419, 6.453], [0.272, 5.108, 12.89], [8.935, 7.883, 5.719], [7.305, 10.165, 7.305], [1.799, 9.832, 10.505], [7.292, 4.536, 12.252], [4.047, 4.688, 8.532], [1.264, 8.144, 6.218], [5.156, 1.198, 7.837], [0.493, 4.634, 6.117], [6.252, 7.838, 9.618], [8.341, 1.451, 14.557], [8.832, 2.973, 10.425], [9.471, 5.82, 7.865], [0.996, 1.225, 6.047], [10.416, 8.448, 5.314], [9.954, 6.444, 12.559], [2.024, 6.709, 5.971], [6.22, 2.295, 5.709], [6.49, 9.203, 6.256], [7.465, 2.416, 8.025], [5.609, 8.139, 7.112], [10.259, 7.057, 10.046], [2.268, 9.375, 5.931], [1.021, 3.113, 10.156], [5.518, 10.246, 5.522], [4.517, 5.077, 23.772], [2.154, 0.589, 16.208], [7.001, 10.326, 22.005], [8.476, 3.326, 23.392], [9.664, 6.799, 19.715], [2.502, 3.105, 15.004], [9.166, 8.2, 16.195], [1.751, 3.323, 22.006], [4.519, 8.575, 23.769], [6.998, 3.327, 22.009], [9.723, 3.335, 21.804], [4.519, 1.576, 23.769], [6.3, 3.554, 18.045], [5.886, 5.077, 22.299], [4.476, 10.328, 21.812], [5.958, 5.003, 15.575], [7.665, 2.184, 15.858], [1.751, 6.823, 22.008], [2.077, 1.571, 23.819], [9.771, 1.578, 23.758], [5.924, 1.601, 20.175], [0.638, 5.074, 22.291], [5.526, 8.694, 20.088], [7.331, 8.578, 23.82], [2.076, 5.071, 23.821], [7.848, 10.279, 18.014], [0.208, 8.627, 20.209], [3.366, 1.713, 19.831], [4.569, 0.052, 19.695], [0.641, 8.572, 22.289], [4.472, 6.828, 21.814], [3.462, 3.942, 18.206], [5.93, 9.152, 16.266], [0.609, 3.284, 18.065], [7.07, 1.665, 17.678], [8.672, 5.037, 19.474], [7.508, 8.444, 17.294], [0.641, 1.572, 22.288], [7.332, 1.575, 23.819], [8.802, 5.333, 16.498], [0.32, 1.446, 20.155], [9.501, 10.181, 19.485], [4.802, 3.226, 19.575], [2.077, 8.574, 23.82], [3.295, 6.61, 18.827], [7.0, 6.826, 22.01], [1.754, 10.324, 22.003], [10.423, 6.541, 16.109], [8.401, 8.222, 19.172], [6.17, 7.967, 13.563], [9.77, 5.079, 23.765], [1.878, 5.243, 18.526], [9.771, 8.575, 23.76], [8.477, 6.824, 23.393], [4.471, 3.332, 21.814], [9.724, 6.827, 21.804], [7.329, 5.076, 23.822], [3.222, 3.322, 23.398], [8.477, 10.325, 23.39], [5.888, 1.576, 22.298], [9.727, 10.327, 21.804], [3.223, 10.322, 23.396], [3.211, 9.87, 18.42], [4.021, 10.209, 16.504], [1.696, 5.279, 16.54], [5.074, 6.83, 19.507], [3.223, 6.822, 23.398], [5.889, 8.577, 22.297], [9.743, 3.366, 19.653], [8.526, 1.943, 19.046], [6.407, 6.695, 17.925], [5.864, 9.77, 14.186], [3.802, 6.111, 14.259], [0.333, 5.154, 14.5], [7.753, 10.451, 14.44], [0.09, 10.335, 17.88], [3.809, 9.142, 14.75], [3.12, 1.392, 13.755], [9.943, 1.458, 14.957], [5.538, 5.032, 20.208], [2.817, 7.678, 14.169], [4.812, 0.967, 15.21], [1.739, 1.207, 18.453], [1.512, 10.469, 13.241], [1.236, 7.905, 15.236], [7.056, 5.04, 17.075], [0.342, 9.943, 15.609], [3.745, 4.607, 15.868], [5.235, 0.825, 17.871], [5.989, 5.906, 13.605], [0.68, 5.058, 20.179], [0.535, 3.312, 15.759]]}, "structure_after_r2SCAN": {"cell_angstrom": [10.5, 10.5, 29.0], "elements": "O Si O O Si Si O O O O O Si O Si O Si O O Si O O O O Si Si O Si O Si O Si O O O Si Si O O Si O O O Si O Si O Si Si Si O O O Si Si O O O Si O O O O O O O Si O O O O O O O O O Hf Hf O O O O O O O O Hf O O O O O O O Hf O O O O O O Hf Hf O O O O Hf O Hf Hf O O O Hf Hf O O O O Hf O O O Hf O Hf O O O Hf Hf Hf O Hf O Hf O Hf Hf Hf Hf O O Hf O O O O O Eu O O Ga O Eu O O Ga Eu Eu O Eu O Eu", "tags": "10000011001001100010110110111100101010111001000100110000111000100000101021221112222212211222121221111221111112211112122111212222222222111122111111111111111111111111", "positions_angstrom": [[8.446, 9.456, 9.59], [5.124, 1.172, 6.199], [5.323, 3.706, 8.537], [8.865, 1.651, 5.902], [7.66, 2.62, 6.421], [10.136, 1.412, 6.872], [8.159, 2.126, 13.002], [2.502, 8.11, 12.277], [8.237, 4.099, 6.169], [4.528, 6.225, 8.543], [10.425, 8.919, 11.938], [8.641, 9.618, 8.029], [7.549, 8.554, 5.178], [5.427, 0.641, 11.098], [4.084, 0.427, 10.237], [0.167, 6.698, 8.563], [8.772, 8.165, 7.327], [3.753, 8.69, 9.004], [2.993, 10.064, 9.425], [9.89, 0.076, 7.751], [1.594, 5.025, 11.763], [5.19, 0.751, 12.662], [0.75, 8.021, 7.767], [9.705, 7.582, 11.462], [1.516, 9.354, 12.002], [2.434, 0.303, 8.063], [7.277, 8.715, 10.454], [8.1, 7.72, 11.391], [2.347, 3.763, 11.052], [3.289, 4.37, 9.899], [5.025, 7.752, 8.588], [9.002, 6.321, 5.359], [6.178, 1.837, 10.273], [10.246, 2.674, 7.901], [8.515, 3.406, 12.079], [6.013, 2.256, 8.734], [9.994, 3.802, 12.653], [3.163, 4.462, 7.14], [10.223, 2.873, 9.508], [3.014, 2.742, 12.024], [6.442, 9.882, 11.107], [3.552, 1.296, 5.819], [1.809, 5.321, 6.838], [0.753, 6.877, 17.905], [9.44, 5.14, 6.387], [1.423, 5.681, 8.391], [2.34, 0.419, 6.453], [0.37, 5.157, 12.801], [8.935, 7.883, 5.719], [7.305, 10.165, 7.305], [1.765, 9.869, 10.445], [7.429, 4.54, 12.062], [4.047, 4.688, 8.532], [1.264, 8.144, 6.218], [5.156, 1.198, 7.837], [0.493, 4.634, 6.117], [6.267, 7.815, 9.596], [8.587, 1.504, 14.471], [8.961, 2.94, 10.44], [9.471, 5.82, 7.865], [0.996, 1.225, 6.047], [10.416, 8.448, 5.314], [9.918, 6.411, 12.513], [2.024, 6.709, 5.971], [6.22, 2.295, 5.709], [6.49, 9.203, 6.256], [7.465, 2.416, 8.025], [5.609, 8.139, 7.112], [10.273, 7.064, 10.037], [2.268, 9.375, 5.931], [1.138, 3.016, 10.117], [5.518, 10.246, 5.522], [5.033, 5.296, 23.54], [2.535, 0.522, 16.003], [7.517, 10.544, 21.772], [8.992, 3.545, 23.159], [10.1, 7.015, 19.526], [2.62, 3.108, 15.082], [9.475, 8.245, 16.073], [2.267, 3.542, 21.773], [5.035, 8.794, 23.536], [7.514, 3.546, 21.776], [10.24, 3.553, 21.572], [5.035, 1.795, 23.537], [6.633, 3.72, 17.838], [6.402, 5.296, 22.066], [4.993, 10.547, 21.579], [6.346, 5.175, 15.388], [8.012, 2.299, 15.78], [2.268, 7.042, 21.775], [2.593, 1.79, 23.587], [10.287, 1.797, 23.525], [6.392, 1.819, 19.903], [1.154, 5.292, 22.058], [6.013, 8.889, 19.845], [7.847, 8.796, 23.588], [2.592, 5.289, 23.588], [8.267, 10.468, 17.84], [0.681, 8.84, 19.983], [3.842, 1.891, 19.673], [4.989, 0.227, 19.503], [1.157, 8.791, 22.056], [4.989, 7.047, 21.581], [3.776, 4.046, 18.067], [6.243, 9.187, 16.142], [0.967, 3.564, 17.896], [7.438, 1.814, 17.632], [9.116, 5.272, 19.289], [7.879, 8.626, 17.181], [1.158, 1.791, 22.055], [7.848, 1.794, 23.586], [9.279, 5.272, 16.288], [0.795, 1.692, 19.947], [9.967, 10.376, 19.311], [5.213, 3.437, 19.403], [2.593, 8.793, 23.587], [3.781, 6.758, 18.6], [7.516, 7.044, 21.777], [2.27, 10.542, 21.77], [10.816, 6.668, 15.954], [8.846, 8.438, 19.014], [6.422, 8.13, 13.391], [10.286, 5.297, 23.532], [2.293, 5.468, 18.324], [10.288, 8.793, 23.528], [8.993, 7.043, 23.16], [4.988, 3.55, 21.582], [10.24, 7.046, 21.571], [7.846, 5.294, 23.59], [3.738, 3.541, 23.166], [8.994, 10.543, 23.157], [6.405, 1.794, 22.065], [10.243, 10.545, 21.571], [3.74, 10.541, 23.163], [3.593, 10.01, 18.32], [4.374, 10.206, 16.417], [2.097, 5.516, 16.361], [5.532, 7.015, 19.325], [3.739, 7.041, 23.166], [6.406, 8.795, 22.065], [10.163, 3.595, 19.476], [8.962, 2.178, 18.872], [6.889, 6.839, 17.764], [6.134, 9.877, 14.098], [4.061, 6.166, 14.044], [0.709, 5.319, 14.345], [8.047, 10.486, 14.414], [0.489, 10.6, 17.701], [4.116, 9.197, 14.6], [3.247, 1.372, 13.817], [10.203, 1.55, 14.74], [6.006, 5.23, 19.998], [3.106, 7.754, 13.99], [5.115, 1.013, 15.143], [2.213, 1.539, 18.195], [1.596, 10.449, 13.181], [1.522, 7.992, 15.015], [7.478, 5.172, 16.863], [0.587, 10.027, 15.454], [4.053, 4.622, 15.701], [5.638, 0.877, 17.684], [6.243, 6.027, 13.373], [1.136, 5.289, 19.982], [0.514, 3.486, 15.653]]}, "run_times": ["melt and quench of 2 cells with the learned potential PET-MAD, 64 runs (164 atoms): 2,820 to 4,438 s each on 4 vCPUs (AMD EPYC, Intel Xeon).", "r²SCAN relaxation in VASP, 128 runs (164 atoms): 998 to 4,667 s each on 16 vCPUs (AMD EPYC, Intel Xeon).", "HSE06 single point in VASP, 4 runs (164 atoms): 1,735 to 1,908 s each on 16 vCPUs (AMD EPYC, Intel Xeon)."]}